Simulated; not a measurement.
{"formula": "Zr6CrAl2", "space_group": "P-62m", "property": "magnetocrystalline anisotropy and orbital moments", "method": {"name": "r²SCAN with spin–orbit coupling, in the projected form, by second variation, summed by tetrahedra", "program": "dft", "known_error": "On 20 ferromagnetic metals in our tests, given their measured structures and orders, it had the measured easy direction for 16 and the anisotropy constant within a factor of two for 10, but another order can reverse its sign. r²SCAN has no unique form for spins that can tilt. On 60 random magnets with small cells, in the DFT code but with smearing, older PAW data and coarser k-meshes, the spin–orbit part in its multicollinear form, which we trust less, differed from the projected form's by a median of 21%, and had the other sign for 6. In the projected form, second variation came within 10% of self-consistent runs for 56 of the 58 of those that had both."}, "notes": ["The anisotropy is for 0 K, and includes the dipolar energy. We haven't tested the orbital moments against measurements.", "An element's sites are numbered as they come in the structure.", "The remaining notes are on the crystal's structure and ground state.", "r²SCAN puts the magnetic metals Cr, Fe and Co too low in energy beside many of their compounds, so one that has been made can seem unstable, most of all where that element is among its competing phases.", "r²SCAN can give a metal moments that are too large, or that the real one lacks, and can choose the wrong order."], "structure": {"cell": {"a": 7.978, "c": 3.423}, "sites": [["Zr", "3f", 0.3921, 0, 0], ["Zr", "3g", 0.7374, 0, 0.5], ["Cr", "1a", 0, 0, 0], ["Al", "2d", "1/3", "2/3", 0.5]], "relaxed_in": "r²SCAN", "starting_structure": "a calculated one from the Alexandria database"}, "values": {"anisotropy_constant_MJ_per_m3": 0.053, "anisotropy_energy_meV_per_magnetic_atom": 0.063, "easy_axis": "[210]", "hard_axis": "c", "direction_is_clear_of_the_k_point_error": true, "orbital_moments_μB": {"spins along [210]": {"Zr1": -0.017, "Cr": -0.031}, "spins along b": {"Zr1": -0.017, "Cr": -0.032}}}, "ground_state": {"method": "r²SCAN", "program": "dft", "energy_above_hull_meV_per_atom": 80, "magnetic_order": "antiferromagnetic"}, "notes_on_the_results": {"notes": ["In the calculated order, spins are opposed in all of the Cr–Cr pairs at 3.42 Å. The real crystal's pattern can be another.", "Spin–orbit coupling is added to the collinear state by second variation. In r²SCAN the spin moments within atomic spheres are Zr1 ±0.46 and ±0.34; Cr ±2.74 μB. The magnetic atoms are taken to be those of Cr.", "The easiest direction is [210]. Spins along b cost 0.063 meV per magnetic atom more, and along c, the hardest, 0.151. The barrier between the first two is K = 0.053 MJ/m³, to within about 0.006 from the k-points and how they are summed. The order has less symmetry than the crystal, and this is for the domain whose spins are reversed by the shortest step along [110] and kept by that along b.", "In meV per magnetic atom, the energy along b less that along [210] is made of +0.049 from spin–orbit coupling in second variation with smearing, +0.014 from removing the smearing and −0.001 from the dipolar fields between the atoms (without a sample's shape). Half the change in each element's spin–orbit energy is Zr +0.054, Cr −0.003, Al −0.002. That splits what two elements cause together equally between them, and would add up to the first part if second order were exact.", "Orbital moments are means over a site's atoms, projected on orthogonalised (Löwdin) atomic orbitals, in second variation, and positive where parallel to the atom's spin.", "The dipolar part is summed over the spin density of the run without spin–orbit coupling. It leaves out each atom's field on itself, taking an atom to be all the points that lie nearest to it.", "In its projected form, r²SCAN sees the spin density only along the direction that is being tested, so a tilt of the spins away from that direction has no exchange field.", "The finest k-mesh has 1,080 points. The directions' energies are summed on it by tetrahedra, which have no smearing but converge more slowly with the k-mesh. The density, the spin and orbital moments and the elements' shares have a Gaussian smearing of 0.1 eV. The PAW data and the cutoff, of 528 eV, are the defaults of the DFT code."]}, "run_times": {"this_property": ["r²SCAN single point (18 atoms, 135 k-points, spin-polarised): 2.3 min on 8 vCPUs (Intel Xeon).", "NumPy and SciPy, dipolar sum over the spin density: 21 s on 8 vCPUs (Intel Xeon).", "r²SCAN single point with force-theorem magnetic anisotropy, continued from the converged state (18 atoms, 135 k-points, 1,080-point k-mesh for the non-self-consistent bands, spin-polarised): 61 min on 8 vCPUs (Intel Xeon).", "Together these used 8.5 vCPU-hours."]}}